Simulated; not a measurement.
{"formula": "RhAgZn6", "space_group": "Pmm2", "property": "optical response and colour of a metal", "method": {"name": "r²SCAN", "program": "dft", "known_error": "In our tests on 21 metals, its reflectance near 633 nm missed the measured one by 4 percentage points in the median, but by 19 to 28 in copper, TiN and AuAl₂, and in an earlier test by 38 in VN."}, "notes": ["The spectrum is that of independent particles, without local fields or spin–orbit coupling. The free electrons' damping isn't calculated, but taken as 0.1 eV. The transitions between bands are smeared by 0.1 eV, and their lifetimes, which would smooth peaks and dips, are left out.", "A reflectance is a flat surface's at normal incidence, and the colour is that of its mirror reflection in daylight. They and ε are means over polarisations. The film is free-standing and has that mean ε, and the sunlight is AM1.5G. The sphere is far smaller than the wavelength, and a value for a range is a mean over photon energy. The dip is the lowest clear local minimum from 390 to 750 nm, and its place is only rough.", "The lowest plasmon is taken as the first energy at which ε₁ rises through zero with an ε₂ under 2, or under 5 if that zero is sharp. The strongest peak of energy loss can lie far higher. Over 8 eV ε₁ often grazes zero, so the plasmon can be many eV wide, and another zero could have counted. Its energy hasn't been tested against measurement."], "structure": {"cell": {"a": 4.33, "b": 5.362, "c": 4.855}, "sites": [["Rh", "1a", 0, 0, 0], ["Ag", "1d", 0.5, 0.5, 0.3151], ["Zn", "1b", 0, 0.5, -0.0152], ["Zn", "1c", 0.5, 0, 0.3047], ["Zn", "2g", 0, 0.2374, 0.5011], ["Zn", "2h", 0.5, 0.2445, 0.8192]], "relaxed_in": "r²SCAN", "starting_structure": "a calculated one from the Open Quantum Materials Database"}, "values": {"unscreened_plasma_energy_of_free_electrons_eV": 6.3, "least_unscreened_plasma_energy_over_polarisations_eV": 5.04, "polarisation_of_plasmon_and_onset": "along a", "lowest_plasmon_eV": 13.07, "interband_onset_eV": null, "reflectance_percent": {"450 nm": 51, "550 nm": 56, "633 nm": 62, "650 nm": 63}, "permittivity_at_633_nm": {"ε1": -7.3, "ε2": 17}, "dip_in_reflectance": {"wavelength_nm": 470, "reflectance_percent": 49}, "interband_ε2": {"0.5 eV": 73, "0.75 eV": 46, "1 eV": 29, "1.25 eV": 24, "1.5 eV": 22, "2 eV": 17, "3 eV": 18, "5 eV": 6.3}, "plasmonic_quality_−ε1/ε2_at_633_nm": 0.42, "colour_CIELAB": {"L*": 80, "a*": 4, "b*": 6, "C*": 7}, "sunlight_absorbed_by_an_opaque_piece_percent": 33, "daylight_through_a_10_nm_film_percent": 28, "width_of_hyperbolic_range_eV": 0.0, "absorption_of_a_small_sphere_in_water_um2_per_um3": {"400 to 700 nm": 16, "700 to 1350 nm": 4.2}, "mean_interband_ε2_from_800_to_2500_nm": 35}, "ground_state": {"method": "r²SCAN", "program": "dft", "energy_above_hull_meV_per_atom": 39, "magnetic_order": "none"}, "notes_on_the_results": {"notes": ["The free electrons' plasma energy is 6.30 eV (7.8 along a, 5.0 along b and 5.7 along c). The plasmon is given for light polarised along a, where the crystal conducts best. With the transitions between bands, the lowest plasmon lies at 13.07 eV, where that polarisation's ε₁ rises through zero and ε₂, with the free electrons' part, is 1.3.", "Up to 8 eV, the mean ε₂ of the transitions between bands has a local peak of 18 at 3.0 eV. For light polarised along a, the ε₂ of the transitions between bands is already over 1 at 0.3 eV, the lowest energy that is looked at, so no onset is given. A clear window, in which it stays under 1 just above the plasmon, is looked for only where the plasmon lies under 5 eV.", "At 633 nm, depending on the polarisation, it reflects 65% along a, 64% along b and 57% along c, a contrast of 9 points by the unrounded values.", "The absorption of a small sphere of it in water has no strong, clear peak between 0.5 and 5 eV, but rises to 84 μm² per μm³ by 5 eV. The sphere's plasmon needs ε₁ near −3.5 and a small ε₂.", "From 2.38 eV to 2.87 eV, ε₁ is negative for one polarisation and positive for another. But to count as hyperbolic it has to be larger in size than ε₂ in both, and no such range is 0.05 eV wide. Within that stretch it comes nearest at 2.56 eV, where ε is −2.6 + 11i along a, −0.49 + 14i along b and 2.1 + 19i along c."]}, "run_times": {"this_property": ["r²SCAN single point with independent-particle optics (8 atoms, 504 k-points, 252-point k-mesh for the optics, 97 bands, k·p interpolation between the k-points): 83 s on 4 vCPUs (AMD EPYC)."]}}